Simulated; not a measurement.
{"material": "amorphous Bi₆₈Nb₂₀Ti₁₂ oxide", "family": "optical oxide films and glasses", "design": {"base": "Bi", "second": "Nb", "second_percent": 20, "third": "Ti", "third_percent": 12, "fourth": null, "fourth_percent": 0}, "nominal_atomic_percent": {"Bi": 24.64, "Nb": 7.25, "O": 63.77, "Ti": 4.35}, "method": "One cell of this glass, which learned potentials quenched from the melt and DFT then relaxed. One cell's values scatter about the glass's. Springs kept the hot anions from pairing. So fast a quench leaves more disorder than a real glass has, and the composition may really crystallise or unmix. VASP then calculated the cells in r²SCAN+rVV10 at one k-point, without spin. A cell counts as relaxed if no force is over 0.15 eV/Å. A learned potential proposes how the ions follow a strain or a field, and directions in which it slides are pinned. That can leave one cell's modulus a fifth too high. The moduli are Voigt's averages, an upper bound. Neighbours are counted within 1.32 times the cation's usual distance to its three nearest anions, and their means are over the cations. The mean bond length averages each kind of bond's median. The formation energy is from the elements' crystals and molecules, whose runs had their own cutoff and k-meshes, with no correction. The electrons' responses are plain r²SCAN's. The spectrum is of independent electrons on a finer mesh, with the empty bands raised by HSE06's shift. Tauc's line is fitted where α is 30,000 to 200,000 per cm, and no gap is given where it ends well below the cells' lowest transitions. The index is at 633 nm, from ε∞ in a finite field, with that spectrum's dispersion.", "check_against_measurements": {"summary": "Against measurements on dense films and bulk glasses of oxides and oxynitrides, this method's mean error, and its root-mean-square error in a change, were: density 1% low and 5% (45 cases); Young's modulus 18% low and 21% (29 cases); index 1% high and 3% (34 cases); dielectric constant κ 3% low and 37% (76 cases); Tauc gap 13% low and 23% (31 cases, and 1 with no value). Over amorphous materials of all sorts, they were 1% high and 2% for 50 bond lengths, and 1% high and 13% for 53 coordination numbers. No formation energy or thermal conductivity was compared.", "properties": {"density": {"bar": "met", "least_change_taken_as_resolved": "12%"}, "Young's modulus": {"bar": "missed, with an error in a change of 21% (23% among films), against a bar of 11% and 64% for predicting no change", "least_change_taken_as_resolved": "26%"}, "refractive index": {"bar": "missed, with an error in a change of 4.1% among films, against a bar of 3.5% and 19% for predicting no change", "least_change_taken_as_resolved": "7%"}, "dielectric constant κ": {"bar": "missed, with an error in a change of 37% (45% among films), against a bar of 15% and 90% for predicting no change", "least_change_taken_as_resolved": "57%"}, "Tauc gap": {"bar": "missed, with an error in a change of 23%, against a bar of 9% and 39% for predicting no change", "least_change_taken_as_resolved": "26%"}, "mean bond length": {"bar": "missed, with an error in a change of 2.7% among films, against a bar of 2% and 22% for predicting no change", "least_change_taken_as_resolved": "4%"}, "mean coordination number": {"bar": "missed, with an error in a change of 13% (15% among films), against a bar of 10% and 69% for predicting no change", "least_change_taken_as_resolved": "17%"}}}, "atoms_in_the_cell": {"Bi": 25, "Nb": 7, "O": 65, "Ti": 5}, "density_g_per_cm3": 7.382, "youngs_modulus_gpa": 50.14, "mean_coordination": 5.432, "mean_bond_length_angstrom": 2.171, "formation_energy_ev_per_atom": -1.993, "bulk_modulus_gpa": 48.121, "shear_modulus_gpa": 18.902, "failures": [], "structure_from_the_learned_potential": {"cubic_cell_side_angstrom": 11.859, "positions_angstrom": {"Bi": [[0.285, 8.825, 7.992], [2.981, 9.343, 5.578], [0.403, 0.497, 2.441], [9.586, 6.55, 8.584], [6.292, 1.068, 11.761], [1.112, 6.446, 4.96], [6.111, 3.726, 2.88], [2.978, 10.864, 9.879], [9.9, 9.554, 5.159], [8.712, 2.864, 9.222], [9.965, 7.333, 2.467], [4.394, 11.572, 3.098], [3.889, 2.378, 9.712], [6.813, 8.407, 3.978], [11.761, 3.568, 3.238], [0.536, 6.373, 11.095], [3.425, 6.02, 2.338], [7.594, 7.042, 11.444], [0.254, 3.778, 7.489], [6.226, 8.663, 8.391], [3.067, 0.755, 6.813], [6.435, 1.067, 6.364], [11.425, 0.417, 8.927], [8.74, 1.108, 3.457], [1.334, 9.065, 2.137]], "Nb": [[11.09, 9.609, 11.181], [6.883, 4.404, 6.162], [3.67, 7.695, 11.362], [2.853, 5.603, 8.705], [7.98, 10.187, 1.147], [8.883, 4.09, 0.794], [3.009, 2.687, 1.66]], "O": [[3.94, 5.171, 10.233], [11.124, 7.836, 9.862], [1.646, 11.099, 5.469], [10.44, 11.647, 4.705], [4.604, 0.087, 5.275], [3.368, 10.686, 7.769], [6.642, 5.559, 10.313], [9.469, 9.098, 0.211], [3.218, 9.727, 3.483], [2.337, 4.199, 2.815], [6.17, 2.796, 5.065], [7.957, 8.441, 2.082], [4.793, 2.021, 2.31], [0.664, 1.532, 4.405], [10.906, 3.15, 9.03], [3.386, 6.837, 4.845], [7.493, 2.954, 7.257], [3.482, 6.832, 7.48], [7.995, 7.828, 9.376], [9.241, 5.645, 11.499], [10.472, 1.886, 2.715], [9.927, 10.637, 9.936], [10.813, 9.08, 3.202], [4.393, 4.295, 1.275], [5.733, 3.063, 11.097], [10.247, 7.967, 7.225], [5.709, 8.021, 6.127], [0.187, 8.149, 0.441], [0.992, 8.436, 5.513], [11.795, 10.869, 0.405], [5.441, 5.056, 7.152], [0.909, 5.566, 8.74], [0.109, 1.436, 7.04], [1.397, 7.053, 2.928], [7.875, 2.687, 2.13], [2.646, 0.749, 2.275], [7.332, 1.144, 9.936], [5.92, 5.578, 4.74], [2.432, 6.348, 0.504], [8.494, 4.38, 4.731], [0.708, 10.136, 9.79], [9.133, 2.738, 11.484], [10.36, 4.509, 1.855], [10.883, 6.223, 4.189], [4.748, 8.649, 10.107], [2.805, 3.939, 7.942], [7.091, 4.92, 1.018], [6.313, 10.496, 1.848], [9.294, 0.874, 8.538], [8.087, 5.87, 6.795], [10.63, 5.11, 6.628], [2.285, 0.904, 9.146], [0.88, 2.458, 1.712], [2.844, 2.584, 11.744], [7.501, 10.758, 11.228], [2.221, 7.31, 10.047], [7.231, 10.553, 8.284], [4.918, 1.462, 7.716], [7.885, 10.08, 4.612], [8.654, 7.354, 4.386], [3.051, 9.022, 0.617], [8.956, 11.569, 1.906], [11.399, 10.769, 7.294], [5.082, 6.77, 0.365], [4.575, 0.503, 10.672]], "Ti": [[8.237, 11.387, 9.517], [9.421, 5.739, 5.381], [4.785, 6.468, 5.968], [5.432, 4.835, 11.44], [0.124, 0.259, 5.65]]}}, "structure_relaxed_by_dft": {"cubic_cell_side_angstrom": 11.719, "positions_angstrom": {"Bi": [[0.28, 8.639, 7.92], [3.035, 9.168, 5.52], [0.399, 0.524, 2.325], [9.161, 6.444, 8.328], [6.266, 1.114, 0.06], [0.972, 6.384, 5.004], [6.064, 3.745, 2.737], [2.956, 10.704, 9.963], [9.757, 9.496, 5.163], [8.754, 2.861, 9.081], [9.763, 7.3, 2.409], [4.389, 11.415, 3.122], [3.972, 2.361, 9.55], [6.607, 8.384, 4.027], [0.04, 3.579, 3.214], [0.304, 6.207, 11.025], [3.354, 5.968, 2.431], [7.45, 7.114, 11.234], [0.3, 3.774, 7.288], [5.863, 8.837, 8.214], [3.196, 0.612, 6.826], [6.565, 0.606, 6.411], [11.441, 0.472, 8.802], [8.665, 1.186, 3.442], [1.241, 8.947, 2.171]], "Nb": [[10.961, 9.46, 11.06], [6.708, 4.042, 5.983], [3.515, 7.485, 11.274], [2.699, 5.6, 8.67], [7.792, 10.12, 1.127], [8.883, 4.142, 0.774], [3.021, 2.65, 1.519]], "O": [[3.927, 5.24, 10.122], [10.928, 7.787, 9.855], [1.807, 11.001, 5.277], [10.347, 11.601, 4.645], [4.793, 11.331, 5.491], [3.387, 10.392, 7.838], [6.661, 5.498, 10.12], [9.316, 9.068, 0.305], [3.367, 9.473, 3.399], [2.423, 4.052, 2.877], [6.069, 2.603, 4.91], [7.671, 8.422, 2.063], [4.849, 1.933, 2.021], [0.742, 1.566, 4.292], [10.989, 2.976, 8.901], [3.29, 6.673, 4.838], [7.52, 2.839, 7.135], [3.426, 6.726, 7.432], [7.643, 7.899, 9.101], [9.182, 5.756, 11.372], [10.382, 1.967, 2.643], [9.841, 10.597, 9.932], [10.653, 9.032, 3.184], [4.349, 4.268, 1.229], [5.75, 3.071, 10.992], [10.046, 7.927, 7.139], [5.627, 7.862, 6.155], [0.008, 7.919, 0.616], [0.934, 8.409, 5.473], [0.163, 10.555, 0.503], [5.214, 4.718, 6.931], [0.73, 5.613, 8.491], [0.38, 1.41, 6.923], [1.322, 6.868, 2.955], [7.852, 2.714, 1.964], [2.648, 0.703, 2.087], [7.441, 1.217, 9.926], [5.795, 5.526, 4.585], [2.322, 6.155, 0.533], [8.292, 4.253, 4.589], [0.717, 9.995, 9.69], [9.301, 2.87, 11.292], [10.357, 4.617, 1.807], [10.649, 6.188, 4.179], [4.468, 8.526, 9.983], [2.572, 3.848, 8.021], [7.051, 4.985, 0.999], [6.075, 10.582, 1.824], [9.286, 0.86, 8.354], [7.813, 5.811, 6.662], [10.299, 5.056, 6.603], [2.354, 0.869, 9.025], [0.911, 2.496, 1.587], [2.792, 2.633, 11.462], [7.335, 10.567, 11.034], [2.033, 7.136, 9.95], [7.142, 10.7, 8.018], [5.075, 1.249, 7.738], [7.694, 10.09, 4.67], [8.457, 7.346, 4.37], [2.887, 8.858, 0.61], [8.808, 11.485, 1.863], [11.385, 10.638, 7.143], [5.064, 6.727, 0.365], [4.584, 0.518, 10.639]], "Ti": [[8.184, 11.332, 9.407], [9.147, 5.664, 5.293], [4.738, 6.251, 5.903], [5.439, 4.847, 11.289], [0.247, 0.248, 5.538]]}}, "run_times": ["melt and quench on the learned potential PET-MAD-S 1.6 (with VASP's single points, to correct its pressure), 6 runs (99 to 102 atoms): 6,153 to 12,110 s each on 4 vCPUs (AMD EPYC).", "r²SCAN+rVV10 relaxation in VASP, 6 runs (99 to 102 atoms): 1,040 to 12,000 s each on 16 vCPUs (AMD EPYC, Intel Xeon).", "r²SCAN response to a field in VASP, 2 runs (99 to 102 atoms): 4,241 to 6,621 s each on 16 vCPUs (AMD EPYC).", "a step, with no result, 2 runs: 3,727 to 5,957 s each on 16 vCPUs (AMD EPYC, Intel Xeon).", "r²SCAN+rVV10 elastic constants in VASP, 5 runs (99 to 102 atoms): 1,449 to 3,198 s each on 16 vCPUs (AMD EPYC, Intel Xeon).", "HSE06 levels in VASP, 3 runs (99 to 102 atoms): 251 to 391 s each on 16 vCPUs (AMD EPYC, Intel Xeon).", "r²SCAN optical spectrum in VASP, 3 runs (99 to 102 atoms): 1,018 to 1,877 s each on 16 vCPUs (AMD EPYC).", "r²SCAN response to a field in VASP, with no result: 3,848 s on 16 vCPUs (Intel Xeon)."]}